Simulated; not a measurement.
{"formula": "Eu2ZnO2BrCl", "space_group": "I4mm", "property": "effective masses", "method": {"name": "r²SCAN without spin–orbit coupling or phonons, as the bare bands' conductivity masses, averaged over each edge's carriers at 300 K", "program": "The DFT code and BoltzTraP2 26.3.1", "known_error": "We have no test on magnets or on bands as narrow as its holes', whose masses depend strongly on the functional, and whose real carriers often hop as small polarons."}, "notes": ["A carrier's mass is the harmonic mean over directions.", "The distance to the next band is the least at one k-point, among the states within 0.1 eV of the edge.", "A density-of-states mass is that of one band with both spins which would hold as many carriers.", "Spin–orbit coupling on its heavy atoms can change the masses markedly.", "The moments are held in their order, which a real crystal may have lost at 300 K. Another order, even of nearly the same energy, can halve or double a heavy mass.", "Values are capped at 50 mₑ. A heavier mass is only rough, and the interpolation's noise can make it far too light.", "r²SCAN puts europium's filled 4f states too high, so the holes here may be theirs where a real crystal's aren't.", "Coordinates of k are in the reciprocal axes of the conventional cell.", "The remaining notes are on the crystal's structure and ground state.", "r²SCAN can make the volume of a compound of divalent Eu 5% too small.", "Going by its formulas, the lowest mixture of competing phases holds more trivalent Eu than the crystal does. r²SCAN binds that ion too weakly, and so puts the crystal too low against that mixture, by up to about 60 meV per atom.", "r²SCAN puts europium's filled 4f states too high, so the real gap may be much wider than r²SCAN's.", "r²SCAN can choose the wrong magnetic order, or give one to a crystal that really has none."], "caution": "Some of these results are doubtful; see the notes after them.", "values": {"electron_mass_mₑ": 0.43, "electron_masses_by_direction_mₑ": {"in the ab plane": 0.37, "along c": 0.62}, "electron_density_of_states_mass_mₑ": 0.27, "effective_density_of_conduction_states_at_300_K_per_cm3": 3.6e+18, "conduction_bottom_at": "Γ", "distance_to_the_next_conduction_band_of_its_spin_eV": 0.43, "distance_to_the_conduction_bottom_of_the_other_spin_eV": 0.14, "hole_mass_mₑ": 35, "hole_masses_by_direction_mₑ": {"in the ab plane": 24, "along c": "over 50"}, "hole_density_of_states_mass_mₑ": 13, "effective_density_of_valence_states_at_300_K_per_cm3": 1.2e+21, "valence_top_at": "zone-boundary point k = (0.5, 0.5, 0.5)", "distance_to_the_next_valence_band_of_its_spin_eV": 0.0, "distance_to_the_valence_top_of_the_other_spin_eV": 1.97}, "structure": {"cell": {"a": 4.05, "c": 15.947}, "sites": [["Eu", "2a", 0, 0, 0], ["Eu", "2a", 0, 0, 0.204], ["Zn", "2a", 0, 0, 0.6016], ["O", "4b", 0, 0.5, 0.1037], ["Br", "2a", 0, 0, 0.7894], ["Cl", "2a", 0, 0, 0.4331]], "relaxed_in": "r²SCAN", "starting_structure": "a calculated one from the Open Quantum Materials Database"}, "ground_state": {"method": "r²SCAN", "program": "dft", "energy_above_hull_meV_per_atom": 104, "magnetic_order": "ferromagnetic"}, "notes_on_the_results": {"notes": ["Holes, whose edge lies at the zone-boundary point k = (0.5, 0.5, 0.5): 24.3 mₑ in the ab plane and 300 along c, with a harmonic mean of 35.1. Their density-of-states mass, that of one band with both spins which would hold as many carriers as all their valleys do, is 13.1 mₑ. At the edge's own wavevector, the next band of its spin lies 0.15 eV lower. Among the states within 0.1 eV of the edge, that vertical distance falls to zero. The other spin's edge lies about 1.97 eV lower.", "The gap of these bands, 0.40 eV, is well under HSE06's, 2.26, so their edges may be other states than the real ones, or have other shapes."]}, "run_times": {"this_property": ["r²SCAN single point with band energies, 2 runs (7 atoms, 392 k-points, spin-polarised): 32 s (bands at 39 k-points) and 34 s (bands at 48 k-points) on 4 vCPUs (Intel Xeon).", "r²SCAN single point with band energies, 4 runs (7 atoms, 392 k-points, spin-polarised): from 21 s to 29 s (both of those: bands at 320 k-points) on 16 vCPUs (Intel Xeon), summing to 95 s.", "BoltzTraP2, band interpolation and Boltzmann transport (7 atoms, 16 bands, 276 irreducible k-points): 22 s on 4 vCPUs (Intel Xeon).", "Together these used 31 vCPU-minutes."]}}